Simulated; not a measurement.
{"formula": "Ba2LaF8", "space_group": "Immm", "property": "magnetocrystalline anisotropy and orbital moments", "method": {"name": "r²SCAN with spin–orbit coupling, by second variation with a local stand-in for r²SCAN's exchange–correlation kernel in the spins' response", "program": "dft", "known_error": "On 20 ferromagnetic metals in our tests, given their measured structures and orders, it had the measured easy direction for 15 and the anisotropy constant within a factor of two for 10, but another order can reverse its sign."}, "notes": ["These values belong to the calculated collinear order, which may well not be the real one, and another order would have others.", "The finest k-mesh has 1,944 points, with 101 empty bands and a smearing of 0.1 eV.", "An element's sites are numbered as they come in the structure.", "The remaining notes are on the crystal's structure and ground state.", "r²SCAN can give a metal moments that are too large, or that the real one lacks, and can choose the wrong order."], "caution": "The crystal's structure or ground state is in some doubt; see the notes after the results.", "structure": {"cell": {"a": 4.425, "b": 5.963, "c": 12.85}, "sites": [["Ba", "4i", 0, 0, 0.3222], ["La", "2a", 0, 0, 0], ["F", "4h", 0, 0.2744, 0.5], ["F", "4j", 0.5, 0, 0.1824], ["F", "8l", 0, 0.2586, 0.1396]], "relaxed_in": "r²SCAN", "starting_structure": "a calculated one from the Alexandria database"}, "values": {"anisotropy_constant_MJ_per_m3": null}, "ground_state": {"method": "r²SCAN", "program": "dft", "energy_above_hull_meV_per_atom": 59, "magnetic_order": "ferromagnetic", "kind_of_order_is_decided_in_this_method": false}, "notes_on_the_results": {"notes": ["None of the figures below is given as a value, since it is an oxide or a halide that comes out as a metal, which is often false and then spoils the anisotropy.", "Spin–orbit coupling is added to the collinear state by second variation. In r²SCAN the spin moments within atomic spheres are F3 0.03, F2 0.34, F1 0.11 μB. The net spin moment gives μ₀M = 0.07 T.", "The easiest direction comes out as c. Spins along b cost 0.0213 meV per magnetic atom more, and along a, the hardest, 0.0359. The barrier between the first two is K = 0.040 MJ/m³, to within about 0.017 from the k-points and their smearing.", "Orbital moments within atomic spheres, in second variation, with the spins along c and then along b, and positive where parallel to the atom's spin: F3 0.001 and 0.003; F2 0.001 and 0.016; F1 0.001 and 0.003 μB.", "The remaining notes are on the crystal's structure and ground state.", "The crystal's relaxation began in space group C2/m with 11 atoms in the primitive cell, and ended within 0.03 Å of the higher symmetry of space group Immm.", "The magnetic order is undecided, since the lowest states are too close to rank with confidence.", "The ground state's Fermi level lies about 0.2 eV below a gap of about 6.6 eV, with 1 hole between them for every 11 atoms. The crystal's carriers and moments are those of holes in its anions' p bands. A functional without exact exchange spreads such holes too far, and so can a hybrid on the same symmetric structure. A real crystal would probably trap them, on single anions or in bonds between two, and not be a magnetic metal."]}, "run_times": {"this_property": ["r²SCAN single point with force-theorem magnetic anisotropy, 2 runs (11 atoms, 243 k-points, spin-polarised): 36 s and 1.7 min (1,944-point k-mesh for the non-self-consistent bands) on 16 vCPUs (AMD EPYC).", "pymatgen, Ewald sums of magnetic dipoles: 1 s on 4 vCPUs (AMD EPYC).", "Together these used 37 vCPU-minutes."]}}